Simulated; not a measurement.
{"formula": "HgInPSe", "space_group": "R3m", "property": "surface energy and band edges", "of": {"face": "(1 0 -1 1)", "terminations": ["half a plane of Se, with In at 0.45 Å beneath it as cut", "half a plane of Se, with Hg at 1.40 Å beneath it as cut"]}, "method": {"name": "r²SCAN+rVV10 on a slab", "program": "dft"}, "notes": ["The cut leaves half of one plane on each side, and a face that ends in a whole plane can have very different values.", "The cut breaks 5.0 Hg–Se (2.70 Å), 3.3 In–P (2.55 Å) and 1.7 In–Se (2.62 Å) bonds per nm², for the two new faces together.", "The slab's two sides differ, so its energy and stress are their means, and any pair of numbers is in the order of the terminations.", "The slab is bare and stoichiometric. A learned potential (PET-OMat) chose its cut.", "The values leave out spin–orbit coupling.", "The remaining notes are on the crystal's structure and ground state.", "The ground state's two gaps alone don't show whether spin–orbit coupling has inverted the bands."], "caution": "Some of these results are doubtful; see the notes after them.", "structure": {"cell": {"a": 4.213, "c": 21.064}, "sites": [["Hg", "3a", 0, 0, 0], ["In", "3a", 0, 0, 0.4868], ["P", "3a", 0, 0, 0.1171], ["Se", "3a", 0, 0, 0.6111]], "relaxed_in": "r²SCAN+rVV10", "starting_structure": "a calculated one, made by putting other elements into a structure from the Materials Project or the Crystallography Open Database and relaxing it with the learned potential PET-OMat", "slab": {"atoms": 48, "thickness_A": 21.6, "surface_cell": {"a": 7.43, "b": 8.43, "gamma": 73.5}}}, "values": {"mean_surface_energy_J_per_m2": null, "ionisation_energy_eV": null, "electron_affinity_eV": null}, "ground_state": {"method": "r²SCAN+rVV10", "program": "dft", "energy_above_hull_meV_per_atom": 29, "magnetic_order": "none"}, "notes_on_the_results": {"notes": ["As cut, the slab seems to have an electric field inside, from a polar cut or from charge that passes between its sides, and it wasn't relaxed. Another termination of this face needn't have one. Such a field tilts a slab's levels, and makes its energy depend on its thickness. So its figures are unreliable, and none is given as a value.", "The remaining notes are on the crystal's structure and ground state.", "In r²SCAN+rVV10, a gap as narrow as this crystal's is often half the real one, or less."], "on_the_method": {"known_error": "None applies, since it gives no value."}}, "run_times": {"this_property": ["The learned potential PET-OMat, first guess at the structure, which DFT may not use (4 atoms): 19 s on 4 vCPUs (AMD EPYC).", "The learned potential PET-OMat, screening and relaxations of candidate slabs, 4 runs (at most 128 atoms): from 52 s (1 face) to 2.3 min (12 faces) on 16 vCPUs, summing to 5.3 min.", "r²SCAN+rVV10 relaxation in a fixed cell (28 atoms, 12 k-points, cell with vacuum, 7 steps): 5.9 min on 4 vCPUs (Intel Xeon Platinum 8488C).", "r²SCAN+rVV10 relaxation in a fixed cell (40 atoms, 12 k-points, cell with vacuum, 7 steps): 6 s on one H100 GPU.", "r²SCAN+rVV10 relaxation in a fixed cell, 3 runs (cell with vacuum): from 32 s (16 atoms, 18 k-points, 6 steps) to 70 s (24 atoms, 18 k-points, 6 steps) on 16 vCPUs (AMD EPYC), summing to 2.9 min.", "r²SCAN+rVV10 single point, 14 runs: from 14 s (4 atoms, 256 k-points) to 6.1 min (32 atoms, 78 k-points, cell with vacuum) on 4 vCPUs, summing to 27 min.", "r²SCAN+rVV10 single point, 9 runs: from 18 s (16 atoms, 15 k-points, cell with vacuum) to 5.2 min (48 atoms, 56 k-points, cell with vacuum) on 16 vCPUs (AMD EPYC), summing to 15 min.", "r²SCAN+rVV10 single point, 2 runs (cell with vacuum): 6 s (40 atoms, 65 k-points) and 6 s (24 atoms, 104 k-points) on one H100 GPU.", "r²SCAN+rVV10 single point with band energies (40 atoms, 16 k-points, bands at 20 k-points, cell with vacuum): 55 s on 16 vCPUs (AMD EPYC).", "r²SCAN+rVV10 single point with band energies (4 atoms, 196 k-points, bands at 1 k-point): 12 s on 4 vCPUs (Intel Xeon Platinum 8259CL).", "HSE06 single point (4 atoms, 196 k-points): 15 s on 16 vCPUs (AMD EPYC).", "HSE06 single point with band energies (4 atoms, 196 k-points, bands at 3 k-points): 71 s on 16 vCPUs (Intel Xeon).", "HSE06 single point, 2 runs (cell with vacuum): 10 min (16 atoms, 15 k-points) and 14 min (28 atoms, 9 k-points) on 16 vCPUs (AMD EPYC).", "Together these used 15 vCPU-hours and 18 s of an H100.", "These runs were for 6 cuts of its faces together."]}}